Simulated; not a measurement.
{"formula": "TiP2O6F2", "space_group": "P-3", "property": "effective masses", "method": {"name": "r²SCAN+rVV10 without spin–orbit coupling or phonons, as the bare bands' conductivity masses, averaged over each edge's carriers at 300 K", "program": "The DFT code and BoltzTraP2 26.3.1"}, "notes": ["A carrier's mass is the harmonic mean over directions.", "The distance to the next band is the least at one k-point, among the states within 0.1 eV of the edge.", "Values are capped at 50 mₑ. A heavier mass is only rough, and the interpolation's noise can make it far too light.", "Coordinates of k are in the reciprocal axes of the conventional cell.", "The remaining notes are on the crystal's structure and ground state.", "In a wide-gap oxide of Ti, V, Nb, Ta, Mo or W, the gap in r²SCAN+rVV10 is typically 0 to 15% below the measured edge of absorption, by our tests."], "caution": "Some of these results are doubtful; see the notes after them.", "structure": {"cell": {"a": 5.057, "c": 6.332}, "sites": [["Ti", "1a", 0, 0, 0], ["P", "2d", "1/3", "2/3", 0.2405], ["O", "6g", 0.0914, 0.3479, 0.1763], ["F", "2d", "1/3", "2/3", 0.4841]], "relaxed_in": "r²SCAN+rVV10", "starting_structure": "a calculated one from the Open Quantum Materials Database"}, "values": {"electron_mass_mₑ": 4.1, "electron_masses_by_direction_mₑ": {"in the ab plane": 2.8, "along c": "over 50"}, "electron_density_of_states_mass_mₑ": 8.7, "effective_density_of_conduction_states_at_300_K_per_cm3": 6.4e+20, "conduction_bottom_at": "Γ", "distance_to_the_next_conduction_band_eV": 0.05, "hole_mass_mₑ": 6.2, "hole_masses_by_direction_mₑ": {"in the ab plane": 4.5, "along c": 29}, "hole_density_of_states_mass_mₑ": 20, "effective_density_of_valence_states_at_300_K_per_cm3": 2.3e+21, "valence_top_at": "near k = (0, 0.33, 0.33)", "distance_to_the_next_valence_band_eV": 0.03}, "ground_state": {"method": "r²SCAN+rVV10", "program": "dft", "energy_above_hull_meV_per_atom": 0, "magnetic_order": "none"}, "notes_on_the_results": {"notes": ["Electrons, whose edge lies at Γ: 2.75 mₑ in the ab plane and 130 along c, with a harmonic mean of 4.09. Their density-of-states mass, with all bands and valleys, is 8.68 mₑ. At the edge's own wavevector, the next band lies 0.15 eV higher. Among the states within 0.1 eV of the edge, that vertical distance falls to about 0.05 eV.", "The remaining notes are on the crystal's structure and ground state.", "The crystal's relaxation moved far from the starting structure."], "on_the_method": {"known_error": "We have no test on bands as narrow as its electrons' and holes', whose masses depend strongly on the functional, and whose real carriers often hop as small polarons."}}, "run_times": {"this_property": ["r²SCAN+rVV10 single point with band energies, 2 runs (11 atoms, 81 k-points): 6 s (bands at 1 k-point) and 10 s (bands at 68 k-points) on 4 vCPUs (AMD EPYC).", "r²SCAN+rVV10 single point with band energies, 4 runs (11 atoms, 81 k-points): from 4 s (bands at 269 k-points) to 9 s (bands at 294 k-points) on 16 vCPUs (AMD EPYC), summing to 27 s.", "BoltzTraP2, band interpolation and Boltzmann transport (11 atoms, 7 bands, 599 irreducible k-points): 9 s on 4 vCPUs (Intel Xeon).", "Together these used 8.9 vCPU-minutes."]}}